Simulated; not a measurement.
{"title": "On fluorinated α-Al₂O₃(0001), with 15.3 F per nm², SiCl₄ hands one Cl to one Al atom that has 1 already, and leaves with one of the surface's halogen atoms", "sort": "barrier of a ligand exchange", "process": "A model of a step in thermal atomic layer etching. Materials and reagents are varied systematically, so this pair needn't be a known or workable etch.", "equation": "F* + SiCl₄ → Cl* + SiFCl₃", "notation": "A star marks what is bound to the surface. Each gas is the one written molecule, though some would condense or form dimers, as those of Al and Ga do strongly.", "surface": "fluorinated α-Al₂O₃(0001), with 15.3 F per nm². The reacting atom is one of the top Al atoms, chosen for its bonds to F. Before any exchange it has 3 O and 3 F as neighbours, of which no F is terminal. Only paths that hand the ligand to that atom were searched. It already carries 1 Cl in place of as many of the surface's F, in the lowest form that a search with the potential and DFT's relaxations found.", "series": [{"series": "On fluorides and fluorinated surfaces, SiCl₄ hands one Cl to a metal atom that has 1 already, and leaves with one of the surface's halogen atoms", "what_changes": "the surface", "here": "fluorinated α-Al₂O₃(0001), with 15.3 F per nm²"}, {"series": "On fluorinated α-Al₂O₃(0001), with 15.3 F per nm², a reagent hands one Cl to one Al atom that has 1 already, and leaves with one of the surface's halogen atoms", "what_changes": "the reagent", "here": "SiCl₄"}, {"series": "On fluorinated α-Al₂O₃(0001), with 15.3 F per nm², SiCl₄ hands one Cl after another to one Al atom", "what_changes": "the number that the atom has already", "here": 1}], "method": {"slab": "The slab was cut from the bulk crystal, with 4 Al–O₃–Al layers, of which the lowest is held. Each outer Al and its three O were replaced by three F. Its back has the same ending, which is held too. For this record DFT relaxed all but the 28 held atoms of the slab's 126 (Al₄₂O₄₂ClF₄₁), in a periodic cell of 12.58 by 12.58 Å at 120° (1.37 nm²) that is 25 Å high.", "dft": "Plane-wave PAW DFT, with a cutoff of 570 eV (around which the plane waves fade out), the Γ point alone, Gaussian smearing of 0.02 eV and a dipole correction. Each gas is one molecule in a box, at the same cutoff. Structures were converged on r²SCAN+rVV10's own forces, to 0.03 eV/Å unless a doubt says otherwise, by our optimiser, in which a learned potential only chooses the next point. Each energy is then a single point with a search for lower electronic states, magnetic ones included. The values in HSE06-D3(BJ), rev-vdW-DF2, RPBE and ωB97M-V are such single points on r²SCAN+rVV10's structures, and not those methods' own minima or saddles. RPBE has no dispersion term, so can put a state that dispersion binds, as it does a large adsorbed molecule, far too high.", "search": "Paths were searched with the potential PET-MAD (PET-MAD-S 1.6, learned from r²SCAN without spin), with D3(BJ) added. From 64 choices of reacting atoms it relaxed 251 poses with the bonds half made, tried to climb from 38 of them to saddles, and drove the bonds from 20 other starts, and found 26 paths, repeats included. The choices were of these sorts: Si goes to a bridging F of the same Al atom; Si goes to a bridging F that isn't bonded to that Al atom. 3 of the lowest paths were then tried in DFT. The record gives one that runs downhill from the gas if there is one, and otherwise the lowest, preferring those without side reactions. Each saddle has a negative curvature in DFT, and was followed down on both sides. A lower path, or another reaction altogether, may exist. Any barrier between the gas and the path's start wasn't searched for in DFT. Where a path's products lie above its saddle, it was ranked mostly by their energy in the potential. The potential also searched for deeper bound states, from about 30 starts in which the ligand had already passed. By the potential, none was deep enough for its rise to the products to exceed the path's largest.", "zero_point_terms": "They are harmonic, from the vibrations of 13 atoms at and around the reacting bonds, with all the others held.", "warnings": "The optimiser's points go through the program's interface for dynamics, which can warn of a trajectory's energy whenever the search jumps to an unrelated structure. A real change of electronic state at a given structure shows against its single point, and is then listed as a doubt."}, "known_errors": ["This sort missed our check against the temperatures at which chlorosilanes begin to exchange Cl for F on fluoride powders, which tests only an order. Over 14 cases, the path's highest point over the free reagent in r²SCAN+rVV10 put 16 of 22 like pairs (73%) in the measured order, where the mark was 75% and chance gives 50%. No other reagent or sort of surface was tested. Si(CH₃)₄, which doesn't react, lay above SiCl₄ on 5 of the 5 fluorides that have both values, where the mark was 5 of 6. No single step's measured barrier was found.", "A search with twice the effort and another seed led DFT to a highest saddle or a product over 0.1 eV lower in 8 of 28 repeated cases (by up to 1.19 eV), and to another sort of outcome in 3. On bare oxides alone, it found a lower one in 4 of 7. A finer k-mesh changed 14 cases' energies by 0.003 eV on average (0.4% of their mean size), and by at most 0.01.", "Molecules and crystals passed our check of the changes between like cases, against measured or tabulated enthalpies, which include the vibrations that these energies lack. r²SCAN+rVV10's mean errors, with their shares of the enthalpies' mean size, were 0.17 eV (5%) for 19 sublimations of halides, 0.10 eV (9%) for 13 gaseous dimers and adducts, 0.31 eV (33%) for 9 gas reactions that each exchange two to four F for Cl (half of it from InF₃ alone) and 0.33 eV (35%) for 4 reactions that form gaseous acetylacetonates. In the first two groups its values mostly lie above the enthalpies. On r²SCAN+rVV10's structures the four shares were 4, 8, 50 and 52% in HSE06-D3(BJ); 11, 10, 39 and 46% in rev-vdW-DF2; 43, 42, 41 and 53% in RPBE; 4, 5, 35 and 24% in ωB97M-V.", "Energies are electronic ones, extrapolated to no smearing, with no zero-point, thermal or entropy terms and no spin–orbit coupling. They hold for this slab and coverage, and the slab's size wasn't varied for this case."], "doubts": ["Its metal atoms are sixfold, under a closed layer of bridging F, so it's probably far less reactive than a rough fluorinated surface.", "Some of these results are doubtful; see the notes after them."], "reacting_bonds": {"site_and_mechanism": "Si goes to a bridging F of the same Al atom", "bonds_to_form": ["Cl131–Al104", "Si127–F115"], "bonds_to_break": ["Si127–Cl131"], "bonds_free_to_break_or_stay": ["F115–Al104"]}, "outcome": "One saddle was found on the path.", "values": [{"quantity": "barrier", "definition": "The energy of the saddle less that of the adsorbed complex. The path itself starts 2.23 eV above the latter, and no barrier between those two was calculated.", "eV": {"r²SCAN+rVV10": 2.84, "HSE06-D3(BJ)": 2.87, "rev-vdW-DF2": 2.45, "RPBE": 1.73, "ωB97M-V": 2.83}, "agreement": "The slab's 4 methods with dispersion span 0.42 eV, or 15% of r²SCAN+rVV10's value.", "zero_point_term_to_add_eV": {"r²SCAN+rVV10": -0.02}}, {"quantity": "saddle's energy from the gas", "definition": "The energy of the saddle less that of the reactants apart. It's negative where the saddle lies below the gas's level.", "eV": {"r²SCAN+rVV10": 2.52, "HSE06-D3(BJ)": 2.42, "rev-vdW-DF2": 2.17, "RPBE": 1.92, "ωB97M-V": 2.47}, "agreement": "The slab's 4 methods with dispersion agree on the sign, and span 0.35 eV, or 14% of r²SCAN+rVV10's value. RPBE, without dispersion, has the same sign as r²SCAN+rVV10.", "zero_point_term_to_add_eV": {"r²SCAN+rVV10": -0.01}}, {"quantity": "reverse barrier", "definition": "The energy of the saddle less that of the path's end.", "eV": {"r²SCAN+rVV10": 0.95, "HSE06-D3(BJ)": 0.97, "rev-vdW-DF2": 0.86, "RPBE": 0.89, "ωB97M-V": 0.99}, "agreement": "The slab's 4 methods with dispersion span 0.13 eV, or 14% of r²SCAN+rVV10's value.", "zero_point_term_to_add_eV": {"r²SCAN+rVV10": 0.0}}, {"quantity": "largest rise", "definition": "Each method's own largest rise from one state to a later one, between the reactants and the products, among the states that it calculated. In r²SCAN+rVV10 it's from the adsorbed complex to the saddle.", "eV": {"r²SCAN+rVV10": 2.84, "HSE06-D3(BJ)": 2.87, "rev-vdW-DF2": 2.45, "RPBE": 1.92, "ωB97M-V": 2.83}, "agreement": "The slab's 4 methods with dispersion span 0.42 eV, or 15% of r²SCAN+rVV10's value.", "zero_point_term_to_add_eV": {"r²SCAN+rVV10": -0.02}}, {"quantity": "adsorption energy", "definition": "The energy of the adsorbed complex less that of the reactants apart. It's negative where the gas binds, before it reacts. Only places near the reacting sites were searched.", "eV": {"r²SCAN+rVV10": -0.32, "HSE06-D3(BJ)": -0.45, "rev-vdW-DF2": -0.28, "RPBE": 0.19, "ωB97M-V": -0.35}, "agreement": "The slab's 4 methods with dispersion agree on the sign, and span 0.17 eV, or 53% of r²SCAN+rVV10's value. RPBE, without dispersion, has the opposite sign to r²SCAN+rVV10.", "zero_point_term_to_add_eV": {"r²SCAN+rVV10": 0.01}}, {"quantity": "reaction energy", "definition": "The energy of the products apart less that of the reactants apart. It's negative where the step releases energy. The surface after was relaxed from this path's end, and may not be in its lowest form.", "eV": {"r²SCAN+rVV10": 2.0, "HSE06-D3(BJ)": 1.95, "rev-vdW-DF2": 1.64, "RPBE": 0.79, "ωB97M-V": 1.93}, "agreement": "The slab's 4 methods with dispersion agree on the sign, and span 0.36 eV, or 18% of r²SCAN+rVV10's value. RPBE, without dispersion, has the same sign as r²SCAN+rVV10.", "zero_point_term_to_add_eV": {"r²SCAN+rVV10": -0.02}}, {"quantity": "reaction energy before anything leaves", "definition": "The energy of the path's end less that of the reactants apart.", "eV": {"r²SCAN+rVV10": 1.57, "HSE06-D3(BJ)": 1.45, "rev-vdW-DF2": 1.3, "RPBE": 1.03, "ωB97M-V": 1.49}, "agreement": "The slab's 4 methods with dispersion agree on the sign, and span 0.27 eV, or 17% of r²SCAN+rVV10's value. RPBE, without dispersion, has the same sign as r²SCAN+rVV10.", "zero_point_term_to_add_eV": {"r²SCAN+rVV10": -0.01}}, {"quantity": "desorption energy of what leaves", "definition": "The energy of the products apart less that of the path's end. It includes the surface's relaxation afterwards, and no barrier to it was searched for.", "eV": {"r²SCAN+rVV10": 0.43, "HSE06-D3(BJ)": 0.49, "rev-vdW-DF2": 0.34, "RPBE": -0.24, "ωB97M-V": 0.45}, "agreement": "The slab's 4 methods with dispersion agree on the sign, and span 0.15 eV, or 35% of r²SCAN+rVV10's value. RPBE, without dispersion, has the opposite sign to r²SCAN+rVV10.", "zero_point_term_to_add_eV": {"r²SCAN+rVV10": -0.01}}, {"quantity": "reaction energy once the surface has settled", "definition": "The same equation's energy, with the surface after in the lowest form that a separate search found for the ligand on that atom. It was relaxed by DFT, at a cutoff of 570 eV throughout, and no path to it was calculated. This record's doubts don't cover that form. r²SCAN+rVV10 chose that product, and in RPBE the path's own is lower.", "eV": {"r²SCAN+rVV10": 0.8, "rev-vdW-DF2": 0.79, "RPBE": 1.03, "HSE06-D3(BJ)": 0.68, "ωB97M-V": 0.73}, "agreement": "The slab's 4 methods with dispersion agree on the sign, and span 0.12 eV, or 15% of r²SCAN+rVV10's value. RPBE, without dispersion, has the same sign as r²SCAN+rVV10."}], "rate_constants": {"about": "log₁₀ of rates in s⁻¹ over one saddle at one site, by harmonic transition-state theory. Each takes its method's energies, and r²SCAN+rVV10's quantum vibrations of the atoms that the zero-point terms cover, with those under 50 cm⁻¹ raised to that. The spread is that of the methods with dispersion. It isn't the whole error, since tunnelling, other paths, anharmonic motion and the other atoms' entropy are left out. None is given where a barrier is too low for the theory, or from a molecule that the method binds by under 3kT. They haven't been checked against measurements, and aren't rates of growth or etching.", "tables": [{"of": "From the gas over the saddle. It's for a free site and an ideal gas at 1 Torr, and holds while adsorbed molecules mostly desorb again. None is given where they would mostly fill the site.", "rates": [{"celsius": 150, "log10_per_second": {"r²SCAN+rVV10": -28.5, "HSE06-D3(BJ)": -27.3, "rev-vdW-DF2": -24.3, "RPBE": -21.3, "ωB97M-V": -28.0}, "spread_in_decades": 4.2}, {"celsius": 250, "log10_per_second": {"r²SCAN+rVV10": -22.6, "HSE06-D3(BJ)": -21.6, "rev-vdW-DF2": -19.2, "RPBE": -16.8, "ωB97M-V": -22.1}, "spread_in_decades": 3.4}, {"celsius": 350, "log10_per_second": {"r²SCAN+rVV10": -18.5, "HSE06-D3(BJ)": -17.7, "rev-vdW-DF2": -15.7, "RPBE": -13.7, "ωB97M-V": -18.2}, "spread_in_decades": 2.8}]}, {"of": "From the adsorbed complex over the saddle. The molecule can desorb instead, so this doesn't rank gases by how readily they react.", "rates": [{"celsius": 150, "log10_per_second": {"r²SCAN+rVV10": -20.8, "HSE06-D3(BJ)": -21.1, "rev-vdW-DF2": -16.1, "RPBE": null, "ωB97M-V": -20.7}, "spread_in_decades": 5.0}, {"celsius": 250, "log10_per_second": {"r²SCAN+rVV10": -14.3, "HSE06-D3(BJ)": -14.6, "rev-vdW-DF2": -10.5, "RPBE": null, "ωB97M-V": -14.2}, "spread_in_decades": 4.1}, {"celsius": 350, "log10_per_second": {"r²SCAN+rVV10": -9.9, "HSE06-D3(BJ)": -10.2, "rev-vdW-DF2": -6.7, "RPBE": null, "ωB97M-V": -9.8}, "spread_in_decades": 3.5}]}, {"of": "Backwards from the path's end over the saddle. The molecule can desorb instead, so this doesn't rank gases by how readily they react.", "rates": [{"celsius": 150, "log10_per_second": {"r²SCAN+rVV10": 0.1, "HSE06-D3(BJ)": -0.1, "rev-vdW-DF2": 1.1, "RPBE": null, "ωB97M-V": -0.4}, "spread_in_decades": 1.5}, {"celsius": 250, "log10_per_second": {"r²SCAN+rVV10": 2.3, "HSE06-D3(BJ)": 2.1, "rev-vdW-DF2": 3.1, "RPBE": null, "ωB97M-V": 1.9}, "spread_in_decades": 1.2}, {"celsius": 350, "log10_per_second": {"r²SCAN+rVV10": 3.7, "HSE06-D3(BJ)": 3.6, "rev-vdW-DF2": 4.4, "RPBE": null, "ωB97M-V": 3.4}, "spread_in_decades": 1.0}]}]}, "states": {"about": "All of these are r²SCAN+rVV10's, unless a key names another method. An atom's number is its place in the cell, and a bonded neighbour is any atom within about 1.3 times the sum of the covalent radii, which at a saddle can be a mere contact. Energies count from the surface before the step, with any arriving gas far away. An imaginary wavenumber is from DFT's curvature along a direction that the optimiser's model gave, so its size is a lower limit. A slab's gap and edges are those of the whole thin slab at its k-points, surface states and underside included, so they aren't the material's own. Where a molecule has no bound empty level, its LUMO is a state of its box. The dipole is the whole cell's, and is positive where its positive end is on top.", "in_order": [{"state": "the surface before the step", "is": "a minimum", "lengths_Å": {"F115–Al104": 1.77}, "bonded_neighbours_Å": {"Al104": "F119 1.76, F115 1.77, O79 1.92, O74 1.93, O73 1.93, Cl126 2.19", "F115": "Al104 1.77, Al96 1.83"}, "bader_charges_e": {"Al104": 2.6, "F115": -0.89}, "gap_eV": {"r²SCAN+rVV10": 7.19, "HSE06-D3(BJ)": 8.04}, "band_edges_from_the_vacuum_eV": {"r²SCAN+rVV10": {"highest_filled": -8.81, "lowest_empty": -1.62}, "HSE06-D3(BJ)": {"highest_filled": -9.54, "lowest_empty": -1.5}}, "dipole_e_Å": -0.06}, {"state": "the arriving gas", "is": "a molecule of SiCl₄", "lengths_Å": {"Si127–Cl131": 2.02}, "bonded_neighbours_Å": {"Si127": "Cl131 2.02, Cl128 2.02, Cl129 2.02, Cl130 2.02", "Cl131": "Si127 2.02"}, "bader_charges_e": {"Si127": 3.03, "Cl131": -0.76}, "homo_lumo_gap_eV": {"r²SCAN+rVV10": 7.08, "HSE06-D3(BJ)": 7.89}}, {"state": "the adsorbed complex", "is": "a minimum off the path, the lowest that was found with the gas whole, which may lie at another site", "energy_eV": -0.32, "lengths_Å": {"Si127–Cl131": 2.02, "Cl130–F117": 3.26, "Cl128–F119": 3.3}, "bonded_neighbours_Å": {"F117": "Al103 1.75, Al97 1.84", "F119": "Al104 1.76, Al92 1.82", "Si127": "Cl130 2.02, Cl131 2.02, Cl129 2.02, Cl128 2.02", "Cl128": "Si127 2.02", "Cl130": "Si127 2.02", "Cl131": "Si127 2.02"}, "bader_charges_e": {"F117": -0.89, "F119": -0.9, "Si127": 3.03, "Cl128": -0.75, "Cl130": -0.75, "Cl131": -0.76, "sum over the atoms from the gas": 0.02}, "gap_eV": {"r²SCAN+rVV10": 6.79, "HSE06-D3(BJ)": 7.57}, "dipole_e_Å": -0.07}, {"state": "the path's start", "is": "a minimum", "energy_eV": 1.9, "lengths_Å": {"Cl131–Al104": 3.24, "Si127–F115": 3.3, "Si127–Cl131": 2.04, "F115–Al104": 1.63}, "other_bonds_since_the_reactants": "Al104–F113 formed, and O73–Al104, O74–Al104, O79–Al104, Al92–F113, Al95–Cl126 and Al96–F115 parted"}, {"state": "the saddle", "is": "a saddle", "energy_eV": 2.52, "lengths_Å": {"Cl131–Al104": 2.24, "Si127–F115": 1.83, "Si127–Cl131": 2.39, "F115–Al104": 1.81}, "angles_deg": {"Si127–Cl131–Al104": 86, "F115–Al104–Cl131": 79, "Cl131–Si127–F115": 75, "Al104–F115–Si127": 121}, "imaginary_wavenumber_per_cm": 68, "bonded_neighbours_Å": {"Al104": "F119 1.76, F115 1.81, F113 1.92, Cl126 2.08, Cl131 2.24", "F115": "Al104 1.81, Si127 1.83", "Si127": "F115 1.83, Cl128 2.02, Cl129 2.05, Cl130 2.06, Cl131 2.39", "Cl131": "Al104 2.24, Si127 2.39"}, "bader_charges_e": {"Al104": 2.57, "F115": -0.91, "Si127": 3.03, "Cl131": -0.75}, "gap_eV": {"r²SCAN+rVV10": 5.13, "HSE06-D3(BJ)": 6.04}, "dipole_e_Å": 0.2, "other_bonds_since_the_reactants": "Al104–F113 formed, and O73–Al104, O74–Al104, O79–Al104, Al95–Cl126 and Al96–F115 parted"}, {"state": "the path's end", "is": "a minimum", "energy_eV": 1.57, "lengths_Å": {"Cl131–Al104": 2.07, "Si127–F115": 1.59, "Si127–Cl131": 3.91, "F115–Al104": 2.78}, "bonded_neighbours_Å": {"Al104": "F119 1.75, F113 1.82, Cl131 2.07, Cl126 2.08", "F115": "Si127 1.59", "Si127": "F115 1.59, Cl130 2.01, Cl128 2.01, Cl129 2.01", "Cl131": "Al104 2.07"}, "bader_charges_e": {"Al104": 2.54, "F115": -0.88, "Si127": 3.14, "Cl131": -0.81}, "gap_eV": {"r²SCAN+rVV10": 6.7, "HSE06-D3(BJ)": 7.56}, "dipole_e_Å": 0.28, "other_bonds_since_the_reactants": "Al104–F113 formed, and O73–Al104, O74–Al104, O79–Al104, Al92–F113, Al95–Cl126 and Al96–F115 parted"}, {"state": "the surface after the step", "is": "a minimum", "lengths_Å": {"Cl131–Al104": 2.06}, "bonded_neighbours_Å": {"Al104": "F119 1.74, F113 1.82, Cl131 2.06, Cl126 2.08", "Cl131": "Al104 2.06"}, "bader_charges_e": {"Al104": 2.54, "Cl131": -0.81}, "gap_eV": {"r²SCAN+rVV10": 6.74, "HSE06-D3(BJ)": 7.61}, "band_edges_from_the_vacuum_eV": {"r²SCAN+rVV10": {"highest_filled": -8.6, "lowest_empty": -1.87}, "HSE06-D3(BJ)": {"highest_filled": -9.33, "lowest_empty": -1.73}}, "dipole_e_Å": 0.14, "other_bonds_since_the_reactants": "Al104–F113 formed, and O73–Al104, O74–Al104, O79–Al104, Al92–F113 and Al95–Cl126 parted"}, {"state": "the leaving gas", "is": "a molecule of SiCl₃F", "lengths_Å": {"Si127–F115": 1.57}, "bonded_neighbours_Å": {"F115": "Si127 1.57", "Si127": "F115 1.57, Cl128 2.01, Cl129 2.01, Cl130 2.01"}, "bader_charges_e": {"F115": -0.86, "Si127": 3.14}, "homo_lumo_gap_eV": {"r²SCAN+rVV10": 7.46, "HSE06-D3(BJ)": 8.19}}]}, "structures": {"about": "Positions in Å of the reacting groups and the atoms that hold them, with the vacuum along +z. The minima and saddles are r²SCAN+rVV10's. The slab is periodic in its plane, so two bonded atoms may be printed a cell apart.", "the path's start": "Al104 -1.69 1.02 13.75; F113 -3.03 1.15 12.51; F115 -2.16 2.06 14.91; F119 -0.64 1.49 12.45; Cl126 -1.27 -0.97 14.17; Si127 0.34 3.72 16.27; Cl128 -0.68 2.90 17.80; Cl129 -0.82 5.02 15.25; Cl130 1.96 4.70 16.98; Cl131 1.01 2.25 15.03", "the saddle": "Al104 -1.68 1.28 13.85; F113 -2.98 1.21 12.44; F115 -2.98 2.20 14.71; F119 -0.64 1.46 12.45; Cl126 -1.61 -0.70 14.49; Si127 -2.56 3.50 15.92; Cl128 -2.83 2.35 17.56; Cl129 -4.28 4.44 15.33; Cl130 -1.50 5.18 16.48; Cl131 -0.46 2.66 15.13", "the path's end": "Al104 -1.70 0.95 13.74; F113 -3.04 1.17 12.53; F115 -4.12 0.07 14.78; F119 -0.65 1.49 12.45; Cl126 -1.18 -1.05 14.00; Si127 -5.29 0.49 15.77; Cl128 -4.59 0.31 17.65; Cl129 -6.83 -0.76 15.45; Cl130 -5.81 2.39 15.36; Cl131 -1.84 2.28 15.32"}, "notes_on_the_results": {"doubts": ["The path's start lies 2.23 eV above the adsorbed complex. No path up to it was converged, so a higher saddle may lie there.", "By the surface after the step, Al104 has lost 3 further bonds and risen 2.2 Å. So this path also pulls that atom from its site, and says little about the step at a more open one.", "This path leaves the surface 1.20 eV above its lowest form, so its reaction energy, and any rise to its products, overstate what the exchange has to cost."]}, "run_times": ["search for low forms with the learned potential PET-MAD and D3(BJ), 2 runs (126 atoms): 1,350 to 1,419 s each on 16 vCPUs (AMD EPYC).", "r²SCAN+rVV10 relaxation, with the learned potential PET-MAD choosing the steps, 7 runs (126 to 131 atoms): 31 to 82 s each on 16 vCPUs (AMD EPYC, Intel Xeon).", "r²SCAN+rVV10 single point, with a search for lower electronic states, 10 runs (126 to 131 atoms): 42 to 303 s each on 16 vCPUs (AMD EPYC, Intel Xeon).", "search for a molecule's low forms with the learned potential OrbMol-v2, 2 runs (5 atoms): 13 to 18 s each on 8 vCPUs (AMD EPYC).", "search for the step's paths with the learned potential PET-MAD and D3(BJ) (131 atoms): 4,745 s on 16 vCPUs (Intel Xeon).", "r²SCAN+rVV10 relaxation of a molecule in the DFT code, with the learned potential PET-MAD choosing the steps, 3 runs (5 atoms): 16 to 58 s each on 8 vCPUs (AMD EPYC, Intel Xeon).", "r²SCAN+rVV10 single point of a molecule in the DFT code, with a search for lower electronic states, 5 runs (5 atoms): 22 to 66 s each on 8 vCPUs (AMD EPYC, Intel Xeon).", "r²SCAN+rVV10 search for saddles and their ends in the DFT code, with the learned potential PET-MAD choosing the steps (131 atoms): 1,129 s on 16 vCPUs (Intel Xeon).", "rev-vdW-DF2 single point of a molecule in the DFT code, with a search for lower electronic states, 4 runs (5 atoms): 15 to 26 s each on 8 vCPUs (AMD EPYC).", "RPBE single point of a molecule in the DFT code, with a search for lower electronic states, 4 runs (5 atoms): 8 to 13 s each on 8 vCPUs (AMD EPYC).", "HSE06-D3(BJ) single point of a molecule in the DFT code, with a search for lower electronic states, 4 runs (5 atoms): 16 to 49 s each on 8 vCPUs (AMD EPYC, Intel Xeon).", "ωB97M-V single point of a molecule in the DFT code, with a search for lower electronic states, 4 runs (5 atoms): 55 to 99 s each on 8 vCPUs (AMD EPYC).", "rev-vdW-DF2 single point, with a search for lower electronic states, 4 runs (126 atoms): 33 to 66 s each on 16 vCPUs (AMD EPYC).", "RPBE single point, with a search for lower electronic states, 4 runs (126 atoms): 21 to 49 s each on 16 vCPUs (AMD EPYC).", "HSE06-D3(BJ) single point, with a search for lower electronic states (126 atoms): 13 s on one H100.", "ωB97M-V single point, with a search for lower electronic states (126 atoms): 23 s on one H100.", "rev-vdW-DF2 single points on 4 structures in the DFT code, with a search for lower electronic states (131 atoms): 263 s on 16 vCPUs (AMD EPYC).", "RPBE single points on 4 structures in the DFT code, with a search for lower electronic states (131 atoms): 179 s on 16 vCPUs (Intel Xeon).", "HSE06-D3(BJ) single points on 4 structures in the DFT code, with a search for lower electronic states (131 atoms): 50 s on one H100.", "ωB97M-V single points on 4 structures in the DFT code, with a search for lower electronic states (131 atoms): 97 s on one H100.", "r²SCAN+rVV10 force constants by finite differences in the DFT code, 5 runs (126 to 131 atoms): 872 to 911 s each on 16 vCPUs (AMD EPYC, Intel Xeon).", "r²SCAN+rVV10 force constants by finite differences in the DFT code, 2 runs (5 atoms): 74 to 114 s each on 8 vCPUs (AMD EPYC).", "search for bound states with the learned potential PET-MAD and D3(BJ) (131 atoms): 283 s on 16 vCPUs (Intel Xeon).", "HSE06-D3(BJ) single point, with a search for lower electronic states, 3 runs (126 atoms): 12 to 15 s each on one H200.", "ωB97M-V single point, with a search for lower electronic states, 3 runs (126 atoms): 25 to 30 s each on one H200.", "r²SCAN+rVV10 relaxation of a molecule in the DFT code, with the learned potential OrbMol-v2 choosing the steps, 2 runs (5 atoms): 16 to 17 s each on 16 vCPUs (AMD EPYC)."]}